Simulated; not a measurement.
{"formula": "Ag3TaO4", "space_group": "C2/c", "property": "relaxed structure and formation energy", "method": {"name": "r²SCAN", "program": "dft", "known_error": "On oxides and halides in our tests, it missed measured formation enthalpies by 0.07 eV per atom and volumes by 1% on average. Its competing phases and elements may have used any of our builds. Put on one zero, their energies agreed within 0.13 meV per atom in nine of ten, but about one magnetic run in fifty ended in another state."}, "notes": ["The values with spin–orbit coupling rest on a further run, with no atom moved. All the others leave it out.", "The hull is built from a list of measured and predicted phases of these elements, in the same method. Most of those were relaxed by a learned potential and then loosely by DFT, which in a few left the potential's cell as it was.", "In our tests the cohesive energies of 22 transition metals missed by 0.4 eV per atom on average, and a compound carries its elements' errors in proportion.", "A label such as Ag1 counts that element's sites, in the structure's order.", "The formation energy is relative to fcc Ag, bcc Ta and O₂ molecules.", "Our list of phases has no other structure of this formula, so none was compared.", "r²SCAN puts Cu's and Ag's filled d levels too high, so such a compound's gap is typically 0.8 to 1.5 eV too narrow, and can close."], "values": {"formation_energy_eV_per_atom": -1.363, "energy_above_hull_meV_per_atom": 88, "cohesive_energy_eV_per_atom": 4.85, "band_gap_eV": 1.1, "gap_is_direct": false, "least_direct_gap_eV": 1.52, "density_g_per_cm3": 7.63, "volume_Å3_per_atom": 15.47, "magnetic_order": "none", "formation_energy_with_spin_orbit_eV_per_atom": -1.359, "band_gap_with_spin_orbit_eV": 1.09, "least_direct_gap_with_spin_orbit_eV": 1.5, "dimensions_of_bonding": 3, "is_polar": false, "nearest_neighbours_Å": {"Ta–O": 1.85, "Ag–O": 2.15}, "neighbours": {"Ag1": "4 O (2 at 2.22 and 2 at 2.62 Å, the nearest two 180° apart) and 2 Ag at 3.12 Å [AgO₄ square, uneven bonds, angles 83 to 97°]", "Ag2": "4 O (2 at 2.15 to 2.20 and 2 at 2.52 to 2.58 Å, the nearest two 175° apart) and 2 Ag at 2.93 and 3.12 Å [AgO₄, with angles of 80 to 175°]", "Ta": "4 O (2 at 1.85 and 2 at 1.87 Å) [TaO₄ tetrahedron]", "O1": "1 Ta at 1.87 Å and 3 Ag (1 at 2.20, 1 at 2.22 and 1 at 2.58 Å)", "O2": "1 Ta at 1.85 Å and 3 Ag (1 at 2.15, 1 at 2.52 and 1 at 2.62 Å)"}, "shortest_distances_of_other_pairs_Å": {"Ag–Ta": 3.34}, "lowest_mixture_of_other_formulas": [{"formula": "AgTaO3", "space_group": "R-3c", "share_of_atoms": 0.625, "formation_energy_eV_per_atom": -2.232, "structure_is_from": "the Materials Project"}, {"formula": "Ag2O", "space_group": "Pn-3m", "share_of_atoms": 0.375, "formation_energy_eV_per_atom": -0.148, "structure_is_from": "the Materials Project"}], "energy_above_that_mixture_meV_per_atom": 88}, "structure": {"cell": {"a": 10.091, "b": 5.103, "c": 10.666, "beta": 115.65}, "sites": [["Ag", "4a", 0, 0, 0], ["Ag", "8f", 0.2304, 0.4526, 0.0875], ["Ta", "4e", 0, 0.5198, 0.25], ["O", "8f", 0.0866, 0.3093, 0.4085], ["O", "8f", 0.1389, 0.2704, 0.7289]], "relaxed_in": "r²SCAN", "before_relaxation": {"source": "a calculated one from the Open Quantum Materials Database", "space_group": "C2/c", "cell": {"a": 10.099, "b": 5.079, "c": 10.457, "beta": 114.97}, "sites": [["Ag", "4a", 0, 0, 0], ["Ag", "8f", 0.2362, 0.4503, 0.092], ["Ta", "4e", 0, 0.5398, 0.25], ["O", "8f", 0.0967, 0.3215, 0.4059], ["O", "8f", 0.1322, 0.2482, 0.7122]]}}, "notes_on_the_results": {"notes": ["DFT reaches this structure both by itself and after a learned potential has taken the relaxation's first steps. No distortion of lower symmetry was looked for, except any that an order of spins or orbitals brings, so the crystal may be unstable against one.", "Through its 4 O, each Ag shares edges with 2 Ag, and corners with 4 Ag (Ag–O–Ag 85 to 127°) and 4 Ta. Through its 4 O, Ta shares corners with 12 Ag.", "The relaxed crystal is itself among the listed phases, one built by analogy with a form of Ag₃VO₄.", "No lower state came from starting with parallel or opposed spins.", "The band gap is indirect, from a point near k = (1, 0.14, 0) to Γ. The least direct gap lies at Γ. Here k is in the reciprocal axes of the conventional cell."]}, "run_times": {"relaxation_and_ground_state": ["The learned potential PET-MAD, first guess at the structure, which DFT may not use (16 atoms): 13 s on 4 vCPUs (AMD EPYC).", "r²SCAN single point, 5 runs (16 atoms): from 10 s (30 k-points, light settings) to 23 s (50 k-points, spin-polarised) on 4 vCPUs (AMD EPYC), summing to 82 s.", "r²SCAN single point (16 atoms, 192 k-points): 11 s on 16 vCPUs (AMD EPYC).", "r²SCAN relaxation, 2 runs (16 atoms, 50 k-points, 7 steps): 13 s each on 16 vCPUs (AMD EPYC).", "r²SCAN single point with band energies (16 atoms, 50 k-points, bands at 97 k-points): 11 s on 16 vCPUs (AMD EPYC).", "r²SCAN single point with band energies (16 atoms, 50 k-points, bands at 14 k-points): 15 s on 4 vCPUs (AMD EPYC).", "r²SCAN+SOC single point with band energies (16 atoms, 30 k-points, bands at 13 k-points): 15 s on 16 vCPUs (AMD EPYC).", "Together these used 24 vCPU-minutes."]}}